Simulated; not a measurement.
{"formula": "Ca3USc2As6", "space_group": "C2/m", "property": "refractive index and optical absorption", "method": {"name": "r²SCAN by independent particles, moved to HSE06's gap, without excitons, local fields, phonons or spin–orbit coupling", "program": "dft", "known_error": "In our tests on 54 crystals with direct gaps over 1.2 eV, it missed the refractive index measured below the gap by 3% on average, while Abbe numbers were about a quarter too high, and absorption near the edge was often only half the measured."}, "notes": ["With an empty 5f shell, the real absorption can begin far under HSE06's gap. UO₃'s begins about 1 eV under it (Wei et al., Chem. Sci. 16, 6744, 2025), and uranyl salts absorb from 2.5 eV (Skrodzki et al., Sci. Rep. 8, 11629, 2018), though our HSE06 gives UO₂F₂ a gap of 5.0 eV. If p, d or f levels of uranium form a band edge, spin–orbit coupling mixes them, which can brighten a weak or forbidden transition, though not one that parity forbids. r²SCAN misplaces the f levels of uranium, so the transitions from or to them are unreliable.", "The onsets share the error of HSE06's gap. In our three tests on gaps that end in an empty f level, HSE06 without spin–orbit coupling lay 0 to 1.1 eV above the measured optical gap.", "The remaining notes are on the crystal's structure and ground state.", "With spin–orbit coupling a gap in r²SCAN is usually too narrow, so it needn't be nearer the real one than the gap without."], "caution": "Some of these results are doubtful; see the notes after them.", "values": {"refractive_index_at_long_wavelengths": 3.49, "electronic_permittivity": 12.2, "refractive_index_at_589_nm": 4.69, "refractive_index_at_589_nm_by_polarisation": {"nearly perpendicular to the ab plane": 4.24, "at 9° from a": 4.87, "along b": 4.94}, "birefringence_at_long_wavelengths": 0.333, "birefringence_at_589_nm": 0.697, "abbe_number": null, "onset_of_direct_absorption_at_1_per_μm_eV": 1.5, "onset_above_band_gap_eV": 0.13, "onset_of_direct_absorption_at_10_per_μm_eV": 1.85, "direct_absorption_at_589_nm_per_μm": 23, "efficiency_of_an_ideal_solar_cell_0.5_μm_thick_by_direct_absorption_percent": 28.6}, "structure": {"cell": {"a": 6.987, "b": 12.097, "c": 7.165, "beta": 108.91}, "sites": [["Ca", "2a", 0, 0, 0], ["Ca", "4g", 0, 0.3318, 0], ["U", "2d", 0, 0.5, 0.5], ["Sc", "4h", 0, 0.1663, 0.5], ["As", "4i", 0.2453, 0, 0.7227], ["As", "8j", 0.2392, 0.3352, 0.7239]], "relaxed_in": "r²SCAN", "starting_structure": "a calculated one from the Alexandria database"}, "ground_state": {"method": "r²SCAN", "program": "dft", "energy_above_hull_meV_per_atom": 36, "magnetic_order": "none"}, "notes_on_the_results": {"notes": ["Every transition is moved up by 0.68 eV, which makes the least direct gap 1.48 eV, as in HSE06. The band gap in HSE06 is 1.38 eV, and without phonons nothing is absorbed between the two.", "The transition across r²SCAN's least direct gap, at Γ, is forbidden or nearly so: its Kane energy 2|p|²/m is under 0.01 eV. The first transition at that point whose mean Kane energy is 1 eV or more lies 1.58 eV higher.", "The polarisations' onsets lie close together: their spread, from where one reaches 1 per μm to where all do, is 0.05 eV.", "Up to 8 eV, the mean ε₂, smoothed by 0.1 eV, has peaks of 21 at 2.4 eV and 9.1 at 5.7 eV.", "Light of 589 nm lies above the direct gap, so the index there is the real part of a complex one, which we haven't tested and which can change fast with the wavelength. The mean index doesn't rise from 656 nm to 486, where it is 4.77 and 3.50, so it has no Abbe number.", "Sunlight (AM1.5G) offers 33.8 mA/cm² above the band gap of 1.38 eV, of which a film 500 nm thick on a mirror, with no reflection at its front, absorbs 28.9 by direct transitions. With only the radiative loss of a perfect absorber with that gap, a film's efficiency would be 28.6%.", "Spin–orbit coupling, which is left out, narrows the least direct gap by 0.08 eV, and may move the onsets by as much. A solar cell's efficiency could be far from this one.", "The remaining notes are on the crystal's structure and ground state.", "At its size, the gap in r²SCAN is typically 20 to 40% too narrow, by our tests, and can be under half the real one."]}, "run_times": {"this_property": ["HSE06 single point with band energies (12 atoms, 63 k-points, bands at 8 k-points): 5.5 min on 16 vCPUs (AMD EPYC).", "r²SCAN single point with independent-particle optics (12 atoms, 5×5×5 k-mesh, 168 bands, k·p interpolation between the k-points): 4.8 min on 4 vCPUs (Intel Xeon).", "r²SCAN single point with independent-particle optics (12 atoms, 5×5×5 k-mesh, 1 k-point for the optics, 56 empty bands): 86 s on 4 vCPUs (Intel Xeon).", "Together these used 1.9 vCPU-hours."]}}